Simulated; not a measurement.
{"formula": "Ag3Sc3HfSe8", "space_group": "R-3m", "property": "spin–orbit splittings at the band edges", "method": {"name": "r²SCAN with spin–orbit coupling", "program": "dft", "known_error": "In our tests on 11 semiconductors with no atom heavier than tellurium, r²SCAN's split-off energies were typically 5% under the measured ones (in Carrier and Wei, arXiv:cond-mat/0403409), while its gaps are usually too narrow, and its spin splittings have had only one test against measurement (Sakano et al., arXiv:1205.3005)."}, "notes": ["The bands, and so the gap, were made self-consistent with spin–orbit coupling, with no atom moved.", "The crystal has an inversion, which with time reversal keeps every level twofold, so no band's spins are split.", "Coordinates of k are in the reciprocal axes of the conventional cell.", "The remaining notes are on the crystal's structure and ground state.", "r²SCAN puts Cu's and Ag's filled d levels too high, so such a compound's gap is typically 0.6 to 1.1 eV too narrow, and can close.", "With spin–orbit coupling a gap in r²SCAN is usually too narrow, so it needn't be nearer the real one than the gap without."], "structure": {"cell": {"a": 7.788, "c": 19.949}, "sites": [["Ag", "9d", 0.5, 0, 0.5], ["Sc", "9e", 0.5, 0, 0], ["Hf", "3a", 0, 0, 0], ["Se", "6c", 0, 0, 0.2566], ["Se", "18h", 0.1651, 0.8349, 0.076]], "relaxed_in": "r²SCAN", "starting_structure": "a calculated one from the Alexandria database"}, "values": {"r²SCAN_gap_without_the_coupling_eV": 1.17, "r²SCAN_gap_with_the_coupling_eV": 1.04, "valence_top_at": "zone-boundary point k = (0, 0, 1.5)", "conduction_bottom_at": "Γ", "valence_spin_splitting_meV": 0, "valence_spin_splitting_coefficient_α_eV_Å": 0, "conduction_spin_splitting_meV": 0, "conduction_spin_splitting_coefficient_α_eV_Å": 0}, "ground_state": {"method": "r²SCAN", "program": "dft", "energy_above_hull_meV_per_atom": 33, "magnetic_order": "none"}, "notes_on_the_results": {"notes": ["Without the coupling, the conduction edge at Γ has three levels within 121 meV. With it, the second pair of levels there lies 14 meV higher than the first, and the third 143 meV higher. The closest fit to one threefold level has a split-off energy of 33 meV. That doesn't count as a value, since the fit misses one of the levels by 7.8 meV.", "Without the coupling, the valence edge isn't a threefold level that lies clear of the other bands, so it gets no split-off energy."]}, "run_times": {"this_property": ["r²SCAN+SOC single point with band energies (15 atoms, 3×3×3 k-mesh, with a search for the band edges over many further k-points): 15 s on 16 vCPUs (AMD EPYC)."]}}